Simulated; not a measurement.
{"material": "amorphous SiO₂/largely crystalline HfO₂ with an oxide layer of 50% Li and 50% Sc", "family": "dipole layers between amorphous silica and largely crystalline hafnia", "design": {"dopant": "Sc", "codopant": "Li", "share": 50}, "added_cations_1e14_per_cm2": {"Li": 3.63, "Sc": 3.63}, "method": "Learned potentials made this structure. NEP89 quenched the two films, and PET-MAD relaxed them, and then, with every mass set to 25 u, melted the middle of the stack at 5000 K, held it at 3200 K for 4.5 ps, cooled it to 1400 K in 9 ps and then to 100 K, and relaxed it. r²SCAN at 500 eV (PAW, Γ point, dipole correction) then relaxed it for up to 12 steps, towards 0.12 eV/Å. Atoms tagged 0 stayed where the potentials put them, and those tagged 2 moved as one body. The undoped stacks' and crystalline oxides' values were calculated beforehand in the DFT code, with the same PAW files. A threshold shift is the vacuum step of a blank, which is the same stack with a layer of HfO₂, less this stack's.", "check_against_measurements": "This method missed its check: for six elements, differences between mean shifts were 0.32 V off, where 0.25 was allowed and predicting no change gives 0.44. That supports a large change's direction, and not its size. The other quantities are unchecked. No measured shift was compared for Li. Measured with Sc alone, in other stacks: −0.05 V for a whole film of its oxide, with fixed charge taken out (Adachi et al., ECS Transactions 11(4), 157, 2007).", "limits": "There is no silicon channel, gate metal or fixed charge, and the layer was put at the interface by hand. The potentials have no explicit long-range electrostatics. PET-MAD's energies favour large dipoles more than r²SCAN's do, so it probably exaggerates differences between layers. The slab's free faces can set its gap. The melt's height is fixed by an assumed volume for each oxide, which the added thickness mostly repeats.", "note": "This is one small glass. Its step scatters from glass to glass by 0.6 to 1.2 V, depending on the layer, so only the mean of many is a prediction. A state's shares are as the DFT code divides it among the atoms, and another division would give other shares.", "zero_of_the_shifts": "The blank only adds HfO₂ to HfO₂, which should shift nothing, yet its vacuum step lies 0.26 ± 0.05 V from that of the stack with no layer, for an unknown cause. So the zero of these shifts is unsure by about that much, and those from the blank were mostly more negative than the measured ones.", "threshold_shift_of_all_cells_V": {"mean": -0.654, "standard_error": 0.082, "cells": 128, "mean_from_the_stack_with_no_layer": -0.389}, "r2SCAN": {"vacuum_step_hafnia_less_silica_eV": -1.561, "slab_gap_eV": 4.068, "highest_filled_state_shares": {"Si": 0.06, "O": 0.92, "Hf": 0.0, "Sc": 0.0, "Li": 0.02}, "lowest_empty_state_shares": {"Si": 0.0, "O": 0.39, "Hf": 0.6, "Sc": 0.0, "Li": 0.0}, "threshold_shift_V": 0.294, "largest_force_left_eV_per_angstrom": 0.462, "dopants": {"Li": {"effective_coordination_number": 3.23, "oxygen_bond_angstrom": 1.933, "share_of_its_oxygens_on_Si": 0.36, "share_of_its_oxygens_on_Hf": 0.79}, "Sc": {"effective_coordination_number": 4.16, "oxygen_bond_angstrom": 2.039, "share_of_its_oxygens_on_Si": 0.6, "share_of_its_oxygens_on_Hf": 0.4}}, "Si_O_Si_bridges": 41, "oxygens_on_one_Si": 14, "O_O_bonds": 0}, "structure_from_the_learned_potentials": {"cell_angstrom": [10.5, 10.5, 28.0], "elements": "Si O Si O O O O O O Si O O Si O O O Si O O O Si O O O Si O O O O O Si O Si Si Si Si Si Si O O O O O Si Si O O O Si O O Si O Si Si O O Si O Si O O O O Si O O O O O Si O O O O Hf O O O O Hf O O Hf O Hf Hf O O O O O Hf O Hf O Hf O Hf Hf Hf O Hf O Hf O Hf O Hf O O Hf O O Hf O Hf O O O O O O Hf Hf Hf Hf O O O O Hf O O O O O O O O O Hf O O Sc O O O O Sc Li Li O O O Sc Li O Sc Li", "tags": "1101011001111011100000001111101011110001110010010010100110011011100100011222211212221212111121121112121222112221121122111211122112222222111122121111111111111111", "positions_angstrom": [[1.739, 4.239, 14.001], [7.998, 10.487, 13.122], [9.562, 9.841, 6.472], [10.29, 6.96, 11.521], [8.583, 8.67, 5.864], [1.437, 3.806, 12.442], [1.361, 1.347, 11.823], [3.155, 3.699, 8.027], [9.185, 4.072, 5.768], [4.653, 3.484, 14.313], [2.672, 10.173, 10.31], [0.664, 9.289, 11.732], [7.968, 7.892, 9.559], [2.905, 9.26, 7.76], [3.987, 7.982, 9.794], [5.9, 3.245, 10.116], [2.753, 8.892, 9.314], [1.441, 1.63, 7.463], [7.373, 2.01, 5.947], [2.531, 6.176, 7.477], [7.741, 3.559, 6.398], [5.068, 5.57, 7.757], [2.299, 7.861, 5.537], [6.284, 1.317, 8.218], [1.935, 10.356, 11.75], [1.293, 3.026, 9.786], [9.346, 8.728, 9.777], [5.801, 0.209, 14.616], [5.553, 8.903, 12.61], [8.574, 0.166, 7.489], [6.306, 7.812, 11.79], [7.752, 3.458, 8.054], [3.839, 6.74, 10.863], [7.02, 2.467, 9.181], [5.07, 2.58, 11.38], [7.407, 0.414, 14.592], [7.122, 0.737, 6.962], [2.515, 6.272, 5.86], [0.587, 4.054, 7.483], [2.724, 9.979, 13.097], [3.492, 2.755, 11.115], [3.464, 5.479, 9.908], [2.121, 0.061, 5.559], [1.067, 1.28, 5.894], [8.759, 6.256, 11.752], [4.037, 5.784, 5.383], [10.129, 0.573, 5.56], [1.361, 8.042, 9.526], [3.575, 5.255, 8.312], [0.416, 9.106, 6.984], [8.854, 5.023, 12.692], [7.108, 8.424, 6.563], [0.972, 5.647, 14.264], [5.492, 5.781, 6.197], [1.964, 9.177, 6.434], [6.874, 8.697, 10.492], [5.381, 6.541, 11.424], [1.657, 3.068, 8.199], [7.347, 8.009, 8.123], [1.896, 2.783, 11.273], [8.194, 6.4, 10.18], [6.373, 9.893, 6.404], [3.362, 4.483, 14.092], [5.35, 3.259, 12.854], [0.172, 8.259, 10.569], [0.985, 2.749, 5.185], [1.237, 5.369, 5.312], [7.958, 1.641, 10.2], [6.233, 7.219, 5.931], [6.572, 4.59, 5.871], [0.334, 4.105, 5.882], [7.717, 7.348, 12.474], [9.491, 2.043, 17.159], [2.42, 8.248, 20.995], [0.657, 3.314, 22.81], [4.169, 7.134, 21.281], [5.915, 5.727, 20.796], [0.507, 9.85, 18.229], [4.222, 1.41, 19.002], [7.673, 0.507, 22.746], [6.172, 0.404, 18.623], [4.165, 3.318, 22.808], [0.664, 0.505, 22.752], [4.163, 1.883, 21.283], [8.028, 9.808, 15.646], [0.669, 7.131, 21.288], [9.343, 5.866, 18.661], [7.661, 3.317, 22.806], [0.322, 4.631, 18.06], [9.39, 7.133, 17.084], [4.568, 7.613, 14.931], [0.713, 1.81, 19.158], [9.411, 4.467, 22.383], [7.703, 1.66, 19.208], [6.013, 5.647, 18.711], [2.407, 0.471, 20.798], [9.487, 0.616, 18.678], [2.355, 6.994, 17.075], [7.795, 3.059, 16.627], [2.411, 4.466, 22.383], [2.254, 0.233, 18.704], [5.913, 2.998, 20.988], [4.388, 9.469, 14.157], [4.162, 5.758, 22.749], [0.659, 1.88, 21.281], [4.175, 8.566, 22.81], [7.575, 8.339, 16.97], [0.647, 6.894, 19.212], [5.914, 4.468, 22.377], [7.669, 8.567, 22.807], [5.92, 8.251, 20.986], [4.013, 8.18, 17.061], [8.749, 4.398, 15.557], [9.412, 5.727, 20.802], [2.267, 5.748, 18.571], [7.65, 7.185, 15.161], [9.422, 9.719, 22.379], [9.422, 8.248, 20.994], [2.67, 3.984, 17.602], [3.422, 9.221, 18.634], [7.802, 1.958, 14.885], [0.674, 8.564, 22.815], [8.041, 9.748, 18.415], [4.212, 2.596, 17.269], [0.898, 2.959, 17.121], [7.664, 1.883, 21.277], [5.922, 9.716, 22.378], [7.633, 7.01, 19.142], [5.794, 9.303, 17.431], [5.916, 0.474, 20.796], [7.66, 5.759, 22.755], [7.669, 7.134, 21.282], [4.166, 0.507, 22.751], [2.41, 2.995, 20.998], [9.418, 0.474, 20.791], [2.405, 5.722, 20.8], [5.885, 6.805, 17.036], [2.339, 1.478, 17.1], [4.143, 6.601, 19.079], [5.164, 4.03, 18.186], [0.663, 5.756, 22.76], [2.42, 9.716, 22.383], [3.322, 9.662, 15.874], [9.411, 3.001, 20.989], [5.963, 6.236, 15.111], [4.057, 2.272, 15.203], [7.814, 4.57, 18.154], [2.798, 7.048, 12.021], [10.198, 7.894, 14.255], [7.186, 0.234, 11.343], [2.624, 0.937, 15.334], [0.658, 8.065, 17.616], [5.463, 1.035, 11.505], [5.764, 4.229, 15.258], [6.125, 1.746, 17.131], [1.204, 7.368, 13.25], [8.528, 3.538, 13.801], [1.202, 3.188, 15.131], [9.494, 6.24, 15.152], [8.551, 8.693, 13.97]]}, "structure_after_r2SCAN": {"cell_angstrom": [10.5, 10.5, 28.0], "elements": "Si O Si O O O O O O Si O O Si O O O Si O O O Si O O O Si O O O O O Si O Si Si Si Si Si Si O O O O O Si Si O O O Si O O Si O Si Si O O Si O Si O O O O Si O O O O O Si O O O O Hf O O O O Hf O O Hf O Hf Hf O O O O O Hf O Hf O Hf O Hf Hf Hf O Hf O Hf O Hf O Hf O O Hf O O Hf O Hf O O O O O O Hf Hf Hf Hf O O O O Hf O O O O O O O O O Hf O O Sc O O O O Sc Li Li O O O Sc Li O Sc Li", "tags": "1101011001111011100000001111101011110001110010010010100110011011100100011222211212221212111121121112121222112221121122111211122112222222111122121111111111111111", "positions_angstrom": [[1.686, 4.669, 13.801], [8.376, 11.192, 13.225], [9.562, 9.841, 6.472], [10.299, 7.146, 11.589], [8.583, 8.67, 5.864], [1.337, 3.95, 12.37], [1.426, 1.428, 11.886], [3.155, 3.699, 8.027], [9.185, 4.072, 5.768], [4.698, 4.238, 14.02], [2.706, 10.307, 10.199], [0.739, 9.414, 11.638], [8.103, 7.975, 9.502], [2.905, 9.26, 7.76], [4.124, 8.113, 9.753], [5.817, 3.225, 10.036], [2.831, 8.949, 9.31], [1.441, 1.63, 7.463], [7.373, 2.01, 5.947], [2.531, 6.176, 7.477], [7.741, 3.559, 6.398], [5.068, 5.57, 7.757], [2.299, 7.861, 5.537], [6.284, 1.317, 8.218], [2.03, 10.467, 11.667], [1.279, 3.035, 9.781], [9.534, 8.74, 9.563], [6.166, 0.821, 14.571], [6.024, 9.198, 12.627], [8.574, 0.166, 7.489], [6.523, 7.949, 11.808], [7.752, 3.458, 8.054], [3.969, 6.858, 10.802], [6.995, 2.474, 9.171], [5.046, 2.73, 11.387], [7.734, 1.208, 14.659], [7.122, 0.737, 6.962], [2.515, 6.272, 5.86], [0.587, 4.054, 7.483], [2.917, 9.928, 12.898], [3.458, 2.849, 11.149], [3.585, 5.559, 9.898], [2.121, 0.061, 5.559], [1.067, 1.28, 5.894], [8.858, 6.25, 11.664], [4.037, 5.784, 5.383], [10.129, 0.573, 5.56], [1.508, 8.019, 9.578], [3.575, 5.255, 8.312], [0.416, 9.106, 6.984], [8.988, 4.878, 12.318], [7.108, 8.424, 6.563], [0.911, 6.089, 14.02], [5.492, 5.781, 6.197], [1.964, 9.177, 6.434], [7.172, 8.818, 10.552], [5.472, 6.793, 11.447], [1.657, 3.068, 8.199], [7.347, 8.009, 8.123], [1.861, 2.88, 11.283], [8.289, 6.491, 10.122], [6.373, 9.893, 6.404], [3.285, 4.978, 13.718], [5.381, 3.698, 12.644], [0.255, 8.304, 10.524], [0.985, 2.749, 5.185], [1.237, 5.369, 5.312], [7.9, 1.681, 10.238], [6.233, 7.219, 5.931], [6.572, 4.59, 5.871], [0.334, 4.105, 5.882], [7.767, 7.2, 12.555], [9.794, 2.967, 17.134], [2.81, 9.065, 20.896], [1.046, 4.132, 22.711], [4.558, 7.952, 21.182], [6.304, 6.545, 20.697], [0.847, 10.692, 18.123], [4.595, 2.26, 18.945], [8.063, 1.325, 22.648], [6.515, 1.155, 18.568], [4.554, 4.136, 22.709], [1.053, 1.323, 22.654], [4.552, 2.701, 21.184], [8.475, 10.779, 15.8], [1.058, 7.949, 21.189], [9.781, 6.686, 18.599], [8.05, 4.134, 22.707], [0.716, 5.567, 17.681], [9.762, 7.976, 17.074], [5.084, 8.357, 14.886], [1.065, 2.644, 19.06], [9.801, 5.284, 22.284], [8.022, 2.508, 19.085], [6.48, 6.423, 18.575], [2.797, 1.288, 20.699], [9.809, 1.443, 18.55], [2.77, 7.751, 16.92], [7.932, 3.898, 16.731], [2.8, 5.284, 22.284], [2.619, 1.019, 18.626], [6.302, 3.816, 20.889], [4.766, 10.114, 13.946], [4.551, 6.575, 22.65], [1.048, 2.698, 21.182], [4.565, 9.384, 22.711], [7.962, 9.16, 16.95], [1.075, 7.695, 19.122], [6.303, 5.285, 22.278], [8.058, 9.384, 22.709], [6.309, 9.068, 20.887], [4.434, 8.95, 16.84], [8.399, 5.468, 15.513], [9.801, 6.544, 20.703], [2.679, 6.561, 18.44], [8.161, 8.251, 15.065], [9.811, 10.537, 22.28], [9.812, 9.066, 20.896], [3.112, 4.711, 17.693], [3.729, 9.991, 18.425], [8.002, 2.787, 14.945], [1.063, 9.381, 22.716], [8.368, 10.554, 18.467], [4.583, 3.353, 17.121], [1.238, 3.708, 17.116], [8.054, 2.7, 21.178], [6.311, 10.534, 22.279], [8.011, 7.801, 19.056], [6.147, 10.037, 17.412], [6.306, 1.292, 20.697], [8.049, 6.577, 22.656], [8.058, 7.951, 21.183], [4.555, 1.325, 22.652], [2.8, 3.812, 20.899], [9.807, 1.291, 20.692], [2.795, 6.54, 20.701], [6.423, 7.564, 16.931], [2.724, 2.227, 17.022], [4.577, 7.299, 18.934], [5.94, 4.827, 17.507], [1.052, 6.573, 22.661], [2.81, 10.534, 22.284], [3.698, 10.379, 15.646], [9.8, 3.819, 20.891], [6.625, 6.955, 14.976], [4.327, 3.074, 15.117], [8.315, 5.325, 18.297], [2.863, 7.13, 11.9], [10.784, 8.616, 14.446], [7.269, 0.442, 11.601], [2.969, 1.655, 15.294], [1.064, 8.899, 17.455], [5.442, 1.217, 11.797], [5.728, 5.241, 14.7], [6.416, 2.388, 17.026], [1.54, 7.884, 13.216], [8.382, 4.196, 13.813], [1.348, 3.757, 15.109], [9.818, 7.072, 15.206], [9.306, 9.73, 14.244]]}, "run_times": ["melt and quench of 2 cells with the learned potential PET-MAD, 64 runs (160 atoms): 2,253 to 5,041 s each on 4 vCPUs (AMD EPYC, Intel Xeon).", "r²SCAN relaxation, 128 runs (160 atoms): 98 to 742 s each on 16 vCPUs (AMD EPYC, Intel Xeon).", "HSE06 single point, 4 runs (160 atoms): 437 to 565 s each on 16 vCPUs (AMD EPYC)."]}